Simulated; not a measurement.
{"formula": "IrPTe", "space_group": "Pbca", "property": "point defect", "of": {"defect": "Si on P's site"}, "method": {"name": "HSE06 supercell at one k-point, with the atoms held where r²SCAN left them after a search in PBEsol, and corrected for its size", "program": "VASP 6.6.1, with our DFT code for the band gap and the permittivities, and pydefect 0.10.1 for the correction"}, "notes": ["Charges from +1 to −1 were calculated, in a supercell of 96 atoms whose images lie 12.2 Å apart. There, at one mean-value k-point, away from Γ, VASP relaxed eight defect structures with PBEsol, and then, with r²SCAN, the best at each charge that the defect held. A relaxation stops, often at its first step in the second functional, once it is predicted to gain under 4 meV more in the first or 8 meV in the second, and that gain is counted. One that runs out of steps may have up to 50 meV left. The size correction (after Kumagai and Oba) uses a static permittivity of 20 to 24 by axis.", "VASP then ran HSE06 on three of the defect's structures and on the perfect cell, with the atoms held. Those are the states that were stable in r²SCAN or might become so, and the hybrid hasn't tested any other charge. The valence-band top is the perfect cell's highest level, moved by r²SCAN's step from its k-point to the true top, and the gap of 1.5 eV is HSE06's by our DFT code. These values leave out spin–orbit coupling, which hardly changes the ground state's gap.", "Only the nearest neighbours are listed, so longer bonds may be left out.", "The remaining notes are on the crystal's structure and ground state.", "A real form can lie above another if it is made at high pressure or temperature. DFT can also misrank two forms, as r²SCAN puts rutile above anatase, and hcp Co above bcc."], "caution": "Some of these results are doubtful; see the notes after them.", "structure": {"cell": {"a": 6.069, "b": 6.089, "c": 12.305}, "sites": [["Ir", "8c", 0.0209, 0.174, 0.1418], ["P", "8c", 0.123, 0.5455, 0.1898], ["Te", "8c", 0.1197, 0.2112, 0.9271]], "relaxed_in": "r²SCAN", "starting_structure": "a calculated one from the Materials Project"}, "values": {"host_band_gap_eV": 1.53, "stable_charges": [0, -1], "transition_levels": [{"charges": "0/-1", "above_valence_band_eV": null, "below_conduction_band_eV": null}]}, "ground_state": {"method": "r²SCAN", "program": "our DFT code", "energy_above_hull_meV_per_atom": 36, "magnetic_order": "none"}, "notes_on_the_results": {"notes": ["A carrier is widely spread in the hybrid. In so small a cell its exchange with itself and the size correction then make its level too deep, so that isn't settled. In our tests such acceptors came out 0.15 to 0.35 eV deeper than measured.", "As the Fermi level rises through the gap, the defect's charge goes from 0 to −1. (0/−1) isn't settled, and came out 0.10 eV above the valence-band top and 1.43 eV below the conduction-band bottom. No positive state was found to be stable in the gap (though the crossing (+1/0) lies only 0.07 eV inside the valence band).", "Counting from the valence-band top, the study from r²SCAN's energies, in the same gap, has (0/−1) shallow, about 0.018 eV from the valence-band top by a hydrogen-like model.", "At a charge of −1, it has 3 Ir at 2.41 to 2.44 Å and 1 Te at 2.58 Å, where P had 3 Ir at 2.37 to 2.42 Å and 1 Te at 2.54 Å. At a charge of 0, with one unpaired electron and 31% of the atoms' spin on two Te, two Ir and one Si, it has 3 Ir at 2.40 to 2.44 Å and 1 Te at 2.58 Å, where P had 3 Ir at 2.37 to 2.42 Å and 1 Te at 2.54 Å.", "At a charge of 0 a carrier has a wide orbital, which in so small a cell gains up to 0.07 eV too much by exchange with itself, so it may be bound that much less.", "The remaining notes are on the crystal's structure and ground state.", "Another structure of this formula, one built by analogy with a form of IrAsTe, in space group P2_13, lies 28 meV per atom below the crystal.", "Without spin–orbit coupling, a narrow gap in r²SCAN of a compound of Sb, Te, Hg or Tl can be too wide as well as too narrow."], "on_the_method": {"known_error": "Only two deep acceptors' levels were checked, which were 0.06 and 0.13 eV deeper than measured."}}, "run_times": {"this_property": ["Our DFT code, r²SCAN single point (24 atoms, 24 k-points): 15 s on 4 vCPUs (AMD EPYC).", "Our DFT code, HSE06 single point with band energies (24 atoms, 75 k-points, bands at 4 k-points): 6.2 min on 32 vCPUs (AMD EPYC).", "Our DFT code, r²SCAN single point with band energies (24 atoms, 75 k-points, bands at 4 k-points): 10 s on 16 vCPUs (AMD EPYC).", "Our DFT code, r²SCAN DFPT Γ-point phonons, permittivity and Born charges with their ground state (24 atoms, 48 k-points, further k-points of its own for the field's response): 3.3 min on 16 vCPUs (AMD EPYC).", "pydefect, finite-size charge corrections, 10 runs: 2 to 3 s each on 4 vCPUs, summing to 21 s.", "Its runs, timed or not, include those on the perfect crystal, and the semilocal search for the defect's structures."]}}